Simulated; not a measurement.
{"formula": "SiC", "space_group": "R3m", "property": "dielectric response", "method": {"name": "r²SCAN perturbation theory, at 0 K", "program": "dft", "known_error": "In our tests against measurements, in r²SCAN, electronic permittivities of main-group and closed-shell compounds were typically 4% too high (65 crystals), and static ones under 20 were 4% off (85, mostly measured at room temperature)."}, "notes": ["The indices and the reflectance, at normal incidence, hold well below the gap and above the vibrations, and the polarisability is by Clausius and Mossotti's relation. A single permittivity is a mean over directions, and the single index and the reflectance follow from the mean electronic permittivity. The principal indices are listed lowest first, and the birefringence is their spread.", "Tensors have x along a and y in the plane of a and b, and a Born tensor is that of the atom at its site's listed position, with a row for each direction of the field. An element's sites are numbered in the structure's order.", "The listed frequencies are harmonic, at Γ and transverse, with each degenerate set given once. Stability away from Γ wasn't calculated.", "The static permittivity is for a cell that keeps its shape, so it leaves out any part from a piezoelectric strain.", "The remaining notes are on the crystal's structure and ground state.", "The gap in r²SCAN is typically 20 to 30% too narrow, by our tests."], "caution": "Some of these results are doubtful; see the notes after them.", "values": {"static_permittivity": 9.9, "electronic_permittivity": 6.59, "ionic_permittivity": 3.31, "refractive_index": 2.57, "principal_refractive_indices": [2.557, 2.557, 2.587], "birefringence": 0.03, "reflectance_below_the_gap": 0.193, "electronic_polarisability_Å3_per_formula_unit": 3.21, "static_permittivity_tensor": [[9.79, 0, 0], [0, 9.79, 0], [0, 0, 10.1]], "electronic_permittivity_tensor": [[6.54, 0, 0], [0, 6.54, 0], [0, 0, 6.69]], "born_charges_e": [{"site": "Si1", "mean": 2.74, "tensor": [[2.72, 0, 0], [0, 2.72, 0], [0, 0, 2.77]]}, {"site": "Si2", "mean": 2.76, "tensor": [[2.71, 0, 0], [0, 2.71, 0], [0, 0, 2.86]]}, {"site": "Si3", "mean": 2.74, "tensor": [[2.72, 0, 0], [0, 2.72, 0], [0, 0, 2.78]]}, {"site": "Si4", "mean": 2.76, "tensor": [[2.7, 0, 0], [0, 2.7, 0], [0, 0, 2.86]]}, {"site": "Si5", "mean": 2.74, "tensor": [[2.72, 0, 0], [0, 2.72, 0], [0, 0, 2.78]]}, {"site": "Si6", "mean": 2.66, "tensor": [[2.69, 0, 0], [0, 2.69, 0], [0, 0, 2.6]]}, {"site": "Si7", "mean": 2.66, "tensor": [[2.69, 0, 0], [0, 2.69, 0], [0, 0, 2.6]]}, {"site": "Si8", "mean": 2.74, "tensor": [[2.72, 0, 0], [0, 2.72, 0], [0, 0, 2.79]]}, {"site": "C1", "mean": -2.73, "tensor": [[-2.69, 0, 0], [0, -2.69, 0], [0, 0, -2.79]]}, {"site": "C2", "mean": -2.72, "tensor": [[-2.71, 0, 0], [0, -2.71, 0], [0, 0, -2.75]]}, {"site": "C3", "mean": -2.73, "tensor": [[-2.69, 0, 0], [0, -2.69, 0], [0, 0, -2.8]]}, {"site": "C4", "mean": -2.72, "tensor": [[-2.71, 0, 0], [0, -2.71, 0], [0, 0, -2.74]]}, {"site": "C5", "mean": -2.74, "tensor": [[-2.72, 0, 0], [0, -2.72, 0], [0, 0, -2.78]]}, {"site": "C6", "mean": -2.71, "tensor": [[-2.72, 0, 0], [0, -2.72, 0], [0, 0, -2.69]]}, {"site": "C7", "mean": -2.71, "tensor": [[-2.72, 0, 0], [0, -2.72, 0], [0, 0, -2.7]]}, {"site": "C8", "mean": -2.74, "tensor": [[-2.72, 0, 0], [0, -2.72, 0], [0, 0, -2.79]]}], "infrared_active_frequencies_cm-1": [115, 117, 204, 204, 217, 217, 254, 256, 272, 409, 409, 553, 557, 618, 769, 771, 776, 784, 784, 792, 795, 795, 800, 844, 875, 877, 927, 927, 960, 964], "permittivity_that_each_adds": [0.0, 0.0, 0.0, 0.0, 0.0, 0.0, 0.0, 0.0, 0.0, 0.0, 0.0, 0.0, 0.0, 0.0, 0.0, 0.0, 0.0, 0.0, 0.0, 1.14, 0.0, 0.03, 2.13, 0.0, 0.0, 0.0, 0.0, 0.0, 0.0, 0.0], "other_optical_frequencies_cm-1": [], "highest_polar_longitudinal_frequency_cm-1": 978}, "measured": ["The measured birefringence is 0.0369, for yellow light, by interference fringes in a prism, on a nitrogen-doped crystal (Golightly, The Canadian Mineralogist, 1969).", "Measured on SiC (α): electronic permittivity 6.7 (from n squared).", "Measured on SiC (phase not stated): electronic permittivity 6.7 (table mostly at 300 K).", "Measured on SiC (3-layer polytype, F-43m): highest zone-centre phonon 795 cm⁻¹ (Raman).", "Measured on SiC (3C (zinc blende), F-43m): highest zone-centre phonon 797.5 cm⁻¹ (292 K, FTIR reflectance).", "Measured on SiC (trigonal): refractive index 2.654 (293 K).", "Measured on SiC (moissanite, P63mc): refractive index 2.67.", "Measured on SiC (phase not stated): refractive index 2.66 (at 632.8 nm).", "Measured on SiC (hexagonal, P63mc): static permittivity 10 (300 K).", "Measured on SiC (6H, P63mc): static permittivity 9.66.", "Measured on SiC (4H, P63mc): static permittivity 9.66 (300 K).", "Measured on SiC (3C, F-43m): zone-centre LO phonon 972.9 cm⁻¹ (strain-free, Raman scattering).", "Measured on SiC (phase not stated): zone-centre LO phonon 29.15 THz.", "Measured on SiC (3C, F-43m): zone-centre LO phonon 972 cm⁻¹ (bulk value)."], "structure": {"cell": {"a": 3.079, "c": 60.41}, "sites": [["Si", "3a", 0, 0, 0], ["Si", "3a", 0, 0, 0.0834], ["Si", "3a", 0, 0, 0.2083], ["Si", "3a", 0, 0, 0.2917], ["Si", "3a", 0, 0, 0.4584], ["Si", "3a", 0, 0, 0.5833], ["Si", "3a", 0, 0, 0.7084], ["Si", "3a", 0, 0, 0.8333], ["C", "3a", 0, 0, 0.0312], ["C", "3a", 0, 0, 0.1146], ["C", "3a", 0, 0, 0.2395], ["C", "3a", 0, 0, 0.3229], ["C", "3a", 0, 0, 0.4896], ["C", "3a", 0, 0, 0.6147], ["C", "3a", 0, 0, 0.7397], ["C", "3a", 0, 0, 0.8646]], "relaxed_in": "r²SCAN", "starting_structure": "a measured one from the Crystallography Open Database"}, "ground_state": {"method": "r²SCAN", "program": "dft", "energy_above_hull_meV_per_atom": 0, "magnetic_order": "none"}, "notes_on_the_results": {"notes": ["The k-mesh may be coarse for the vibrations. It wasn't refined further, since a small error in their forces would change the static permittivity by under 4%.", "Of the 3.31 that the ions add to the mean permittivity, 2.13 comes from the vibration at 800 cm⁻¹ (kinetic energy 70% C and 30% Si) and 1.14 from that at 792 cm⁻¹ (70% C and 30% Si). The polar vibrations' mean frequency, weighted by what each adds and taken over inverse squares, is 797 cm⁻¹.", "The lowest optical vibration's kinetic energy is 71% Si and 29% C, and the highest one's 71% C and 29% Si."]}, "run_times": {"this_property": ["r²SCAN DFPT Γ-point phonons, permittivity and Born charges with their ground state (16 atoms, 64 k-points, further k-points of its own for the field's response): 25 s on 16 vCPUs (AMD EPYC)."]}}